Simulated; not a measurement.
{"step": "SiHBr* → SiH* + Br*", "face": "tetragonal MoSi₂(110)", "about": "Part of a network of reactions for the thermal atomic layer deposition of MoSi2 on itself. The slab was cut from the crystal at rev-vdW-DF2's lattice (a = 3.215, c = 7.867 Å), and is 6.8 Å thick, with its lowest 50% of atoms held and Mo and Si outermost. In rev-vdW-DF2 its surface energy is 8% above that of the lowest face that was tried, (112), at chemical potentials midway between those of the film's equilibria with its two neighbouring solids. In rev-vdW-DF2's tests of this slab with Cl, CO and an adatom, a finer k-mesh than the energies' moved an energy of adsorption by up to 0.005 eV (0.2%), a wider cell (where the site was the same) by 0.007 eV (0.3%), and more held layers by 0.04 eV (2.1%), where the percentages are of those energies' mean size. The film is taken to be this form of the crystal, though it may grow in another, or be amorphous.", "method": "Plane-wave PAW DFT in our DFT code. rev-vdW-DF2 made the structures and vibrations, from starts that learned potentials proposed, and r²SCAN+rVV10, optB88-vdW and RPBE are single points on those structures. optB88-vdW is close kin to rev-vdW-DF2, so their agreement shows little, and RPBE has no dispersion, so it binds large fragments too weakly. A star marks what is adsorbed. Each fragment is alone in its cell on a clean face, where a film that grows is crowded and rough. Energies are electronic, with no zero-point energy unless they say so. The slab is Mo28Si56, with its lowest 42 atoms held, in a cell of 1.25 nm² by 22.5 Å, with a dipole correction. Its k-mesh is 2×2 shifted for structures and 3×3 for energies, which are extrapolated from a Gaussian smearing of 0.2 eV. Each energy had a search for lower electronic states. rev-vdW-DF2's also tested for a magnet, and the other methods have spin only where it found one. Wavenumbers are with the slab held still, so by the reduced mass the stretch of a bond to one of its atoms is too low, by up to about half where that atom is much the lighter. Reactants and products are each at their lowest found, and apart, from runs that aren't among those timed here. Atoms count as bonded within 1.22 times the sum of their covalent radii plus 0.1 Å, and hollows of different stacking aren't told apart.", "search": "The learned potential PET-MAD began 18 scans and 40 guesses with the bonds half made, and refined the lowest, which it also tried at 24 other places. Another learned potential climbed from 32 copies of the lowest tops. DFT tried 3 of the lowest paths, and a lower one may exist. Moves between sites and conformers are taken to be faster than the step. One calculator jumped between all these structures, which is the likely cause of any warning on its trajectory's energy.", "known_errors": ["Against 15 barriers of small molecules on Ru, Rh, Ir and NiAl, derived from measurements (three are those of functionals that match molecular beams, one of them RPBE), the mean absolute error was 0.41 eV (46% of the mean size) in rev-vdW-DF2, 0.50 (55%) in r²SCAN+rVV10, 0.35 (39%) in optB88-vdW and 0.16 (18%) in RPBE. On average rev-vdW-DF2 put the 7 from the gas 0.56 eV (77%) too low, the 5 splittings on the surface 0.29 eV (31%) too low and the 3 recombinations 0.28 eV (22%) too high. In rev-vdW-DF2, 29 differences between them of over 0.2 eV (0.87 on average) were 58% off, and 86% had the right sign. So rev-vdW-DF2 missed our pass mark (0.2 eV and 25%, with differences under 50% off and 85% right in sign). RPBE met it. Trends between faces are barely tested. No measured case had a halogen, a precursor or a large ligand, or was on Mo or a silicide.", "A random 162 steps were searched again on PET-MAD alone, about three times as hard and from another seed. In rev-vdW-DF2 its top was over 0.1 eV lower (about 14% of a typical barrier) in 24, and that much higher in 11. Only 10 of the lower ones were converged saddles that lead to the products, and those were at most 0.5 eV lower.", "As a test of the program alone, VASP made r²SCAN+rVV10 single points on the same structures for 1099 steps of smaller fragments without spin. Its barriers differed from our DFT code's by a mean 0.004 eV (0.6% of their mean size), and by at most 0.03."], "outcome": "The top is a saddle that was converged on DFT's forces, with a negative curvature along its mode. DFT relaxations from its two sides gave the structures before and after it. Those could stop at 0.05 eV/Å, so either may be a shelf and no true minimum.", "top_above_the_reactants_eV": {"rev-vdW-DF2": 0.17, "r²SCAN+rVV10": 0.36, "optB88-vdW": 0.14, "RPBE": 0.42, "range": "0.28 eV, 103% of their mean size (0.22 eV without RPBE)"}, "reaction_energy_eV": {"rev-vdW-DF2": -0.43, "r²SCAN+rVV10": -0.41, "optB88-vdW": -0.48, "RPBE": -0.28, "range": "0.20 eV, 50% of their mean size (0.07 eV without RPBE)", "signs": "agree"}, "rates": {"about": "By transition-state theory, at kT/h over the highest in free energy of the top and the two sides, with no tunnelling, diffusion or count of equivalent paths. Where two fragments meet, a constant is per site, and is to be multiplied by both coverages. The adsorbate's atoms vibrate harmonically on a rigid slab, with imaginary modes and those under 50 cm⁻¹ raised to that, which understates the entropy of what is loosely bound.", "°C": [200, 300, 400], "forward": {"rev-vdW-DF2_zero_point_change_to_the_top_eV": -0.01, "rev-vdW-DF2_prefactor_over_the_top_at_300_°C_per_s": "6.3e+12", "log10_rate_constant_per_s": {"rev-vdW-DF2": [11.0, 11.4, 11.6], "r²SCAN+rVV10": [9.0, 9.7, 10.2], "optB88-vdW": [11.4, 11.7, 11.9], "RPBE": [8.4, 9.2, 9.8], "range": [3.0, 2.5, 2.1], "range_without_RPBE": [2.4, 2.0, 1.7]}}, "backward": {"rev-vdW-DF2_zero_point_change_to_the_top_eV": -0.01, "rev-vdW-DF2_prefactor_over_the_top_at_300_°C_per_s": "2.3e+12", "log10_rate_constant_per_s": {"rev-vdW-DF2": [6.0, 7.1, 7.9], "r²SCAN+rVV10": [4.2, 5.7, 6.7], "optB88-vdW": [5.9, 7.0, 7.8], "RPBE": [5.0, 6.3, 7.2], "range": [1.8, 1.4, 1.2], "range_without_RPBE": [1.8, 1.4, 1.2]}}}, "in_rev-vdW-DF2": {"apart": {"SiHBr*": "Si to 2 Mo and 2 Si; H to 1 Mo", "Br*": "Br to 1 Mo", "SiH*": "Si to 2 Mo and 2 Si"}, "along_the_path": {"before": {"eV_against_the_top_on_the_structures_mesh": -0.02, "parting_Si1–Br3_Å": 2.52, "bonded": "Si to 1 Mo and 1 Si; Br to 1 Mo"}, "top": {"eV_against_the_top_on_the_structures_mesh": 0.0, "parting_Si1–Br3_Å": 2.76, "bonded": "Si to 1 Mo and 2 Si; Br to 1 Mo"}, "after": {"eV_against_the_top_on_the_structures_mesh": -0.34, "parting_Si1–Br3_Å": 3.9, "bonded": "Si to 2 Mo and 2 Si; Br to 1 Mo"}}, "at_the_top": {"bonds_to_the_slab_Å": {"Si1–Si(s)": [2.3, 2.8], "Si1–Mo(s)": [2.48], "Br3–Mo(s)": [2.71]}, "own_bonds_Å": {"Si1–H2": 1.5, "Si1–Br3": 2.76}, "bader_charge_e": -0.38, "bader_charges_e": {"Si1": 0.73, "H2": -0.61, "Br3": -0.51}, "work_function_eV": {"clean": 4.45, "with_it": 4.68}, "d_band_centre_of_the_bonded_atoms_when_clean_eV": -0.11, "largest_move_of_a_slab_atom_Å": 0.29, "wavenumbers_cm-1": "51i 53 76 135 212 322 388 533 2070", "structure_Å": "Si1 0.00 0.00 1.82; H2 -1.03 0.19 2.90; Br3 0.54 -2.61 2.54; Si(s) -1.43 1.66 0.08; Si(s) -0.67 -1.09 -0.09; Mo(s) 1.21 1.13 -0.03; Mo(s) 0.37 -3.41 -0.04"}}, "run_times": ["a search for a fragment's poses with the learned potential PET-MAD (87 atoms): 114 s on 16 vCPUs (Intel Xeon).", "a search for a step's saddles with the learned potential PET-MAD (87 atoms): 371 s on 16 vCPUs (AMD EPYC).", "rev-vdW-DF2 search for a saddle and its ends in our DFT code, with the learned potential PET-MAD choosing the steps, 2 runs (87 atoms): 546 to 661 s each on 16 vCPUs (AMD EPYC, Intel Xeon).", "rev-vdW-DF2 relaxation of a slab in our DFT code (84 atoms): 23 s on 16 vCPUs (AMD EPYC).", "rev-vdW-DF2 single point on a slab in our DFT code, with a search for lower electronic states, 3 runs (84 to 87 atoms): 35 to 324 s each on 16 vCPUs (AMD EPYC, Intel Xeon).", "r²SCAN+rVV10 single point on a slab in our DFT code, with a search for lower electronic states, 2 runs (84 to 87 atoms): 149 to 251 s each on 16 vCPUs (Intel Xeon).", "optB88-vdW single point on a slab in our DFT code, with a search for lower electronic states, 2 runs (84 to 87 atoms): 50 to 63 s each on 16 vCPUs (Intel Xeon).", "RPBE single point on a slab in our DFT code, with a search for lower electronic states, 2 runs (84 to 87 atoms): 41 to 101 s each on 16 vCPUs (Intel Xeon).", "searches for saddles and their ends with a learned potential, and not DFT (87 atoms): 17 s on one shared H100.", "rev-vdW-DF2 force constants of an adsorbate by finite differences in our DFT code (87 atoms): 149 s on 16 vCPUs (AMD EPYC)."]}